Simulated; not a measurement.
{"series": "addition to dangling bonds, as the site's atoms change (reaction: SiHCl(g) → SiHCl*; crystal: Si; face: (110); cover of the other sites: H; site: two bonded surface atoms)", "what_changes": "the site's atoms", "about": "These values are gathered from the members' own records, and the series may have further members that aren't given here. A pair of members is compared in the methods that have both. The methods disagree on it if two put it in opposite orders, each by more than any stated margin, and it's otherwise too close to tell if one is within that margin. Signs are counted likewise. A percentage is null where the mean size is within the margin. Agreement between methods doesn't show that they're right.", "quantities": [{"quantity": "the largest rise on the whole way from the reactants to the products, any desorption included, in eV", "methods_and_checks": ["Plane-wave PAW DFT on slabs in the DFT code, with no zero-point terms. A learned potential proposed the structures, r²SCAN+rVV10 converged them, and any other method is a single point on those. This sort of step missed our check against measurements. Against the measured activation energy of acetylene's sticking on Si(001), with zero-point terms added and the lowest of our mechanisms, r²SCAN+rVV10 was 0.50 eV too low (311% of its size). On the same structures the error was 0.48 eV (302%) in HSE06-D3(BJ), 0.41 eV (255%) in rev-vdW-DF2, 0.01 eV (6%) in RPBE. An apparent activation energy of sticking is only a rough measure of the saddle's energy from the gas. RPBE has no dispersion term, so can put a state that dispersion binds, as it does a large adsorbed molecule, far too high. The methods' agreement is therefore also counted without it. A value “on a cluster” is a hybrid's on the slab, corrected to the named method on a cluster that is cut from it, and so isn't independent of that hybrid's."], "members": [{"member": "at two bonded surface atoms (bare Ge and bare Ge)", "note": "No saddle was found.", "r²SCAN+rVV10": 0.0}, {"member": "at two bonded surface atoms (bare Si and bare Si)", "note": "No saddle was found.", "r²SCAN+rVV10": 0.0}]}, {"quantity": "the reaction energy, in eV", "methods_and_checks": ["Plane-wave PAW DFT on slabs in the DFT code, with no zero-point terms. A learned potential proposed the structures, r²SCAN+rVV10 converged them, and any other method is a single point on those. This sort of step missed our check against measurements. Against the measured activation energy of acetylene's sticking on Si(001), with zero-point terms added and the lowest of our mechanisms, r²SCAN+rVV10 was 0.50 eV too low (311% of its size). On the same structures the error was 0.48 eV (302%) in HSE06-D3(BJ), 0.41 eV (255%) in rev-vdW-DF2, 0.01 eV (6%) in RPBE. An apparent activation energy of sticking is only a rough measure of the saddle's energy from the gas. RPBE has no dispersion term, so can put a state that dispersion binds, as it does a large adsorbed molecule, far too high. The methods' agreement is therefore also counted without it. A value “on a cluster” is a hybrid's on the slab, corrected to the named method on a cluster that is cut from it, and so isn't independent of that hybrid's."], "members": [{"member": "at two bonded surface atoms (bare Ge and bare Ge)", "r²SCAN+rVV10": -2.59, "CCSD(T) on a cluster": -2.43, "HSE06-D3(BJ)": -2.56, "rev-vdW-DF2": -2.05, "RPBE": -1.58, "ωB97M-V on a cluster": -2.25}, {"member": "at two bonded surface atoms (bare Si and bare Si)", "r²SCAN+rVV10": -3.09, "CCSD(T) on a cluster": -2.8, "HSE06-D3(BJ)": -3.04, "rev-vdW-DF2": -2.61, "RPBE": -2.21, "ωB97M-V on a cluster": -2.68}], "agreement": {"margin": 0.03, "all methods but CCSD(T) on a cluster and RPBE and ωB97M-V on a cluster": {"on_each_member's_sign": {"agree": 2, "disagree": 0}, "on_each_pair's_order": {"agree": 1, "disagree": 0}}, "all methods": {"on_each_member's_sign": {"agree": 2, "disagree": 0}, "on_each_pair's_order": {"agree": 1, "disagree": 0}}, "HSE06-D3(BJ) against r²SCAN+rVV10": {"on_each_member's_sign": {"agree": 2, "disagree": 0}, "on_each_pair's_order": {"agree": 1, "disagree": 0}, "mean_difference": 0.04, "mean_absolute_difference_as_percent_of_the_mean_size": 1.4, "mean_absolute_difference_in_changes_between_members_as_percent_of_their_mean_size": 4.0}, "rev-vdW-DF2 against r²SCAN+rVV10": {"on_each_member's_sign": {"agree": 2, "disagree": 0}, "on_each_pair's_order": {"agree": 1, "disagree": 0}, "mean_difference": 0.51, "mean_absolute_difference_as_percent_of_the_mean_size": 18.0, "mean_absolute_difference_in_changes_between_members_as_percent_of_their_mean_size": 12.0}, "CCSD(T) on a cluster against r²SCAN+rVV10": {"on_each_member's_sign": {"agree": 2, "disagree": 0}, "on_each_pair's_order": {"agree": 1, "disagree": 0}, "mean_difference": 0.225, "mean_absolute_difference_as_percent_of_the_mean_size": 7.9, "mean_absolute_difference_in_changes_between_members_as_percent_of_their_mean_size": 26.0}, "RPBE against r²SCAN+rVV10": {"on_each_member's_sign": {"agree": 2, "disagree": 0}, "on_each_pair's_order": {"agree": 1, "disagree": 0}, "mean_difference": 0.945, "mean_absolute_difference_as_percent_of_the_mean_size": 33.3, "mean_absolute_difference_in_changes_between_members_as_percent_of_their_mean_size": 26.0}, "ωB97M-V on a cluster against r²SCAN+rVV10": {"on_each_member's_sign": {"agree": 2, "disagree": 0}, "on_each_pair's_order": {"agree": 1, "disagree": 0}, "mean_difference": 0.375, "mean_absolute_difference_as_percent_of_the_mean_size": 13.2, "mean_absolute_difference_in_changes_between_members_as_percent_of_their_mean_size": 14.0}}}]}